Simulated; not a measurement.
{"formula": "Co2IrPt3", "space_group": "Cmmm", "property": "Bader charges", "method": {"name": "r²SCAN, with Bader's analysis of the density", "program": "our DFT code", "known_error": "In our tests on over 100 crystals, our DFT code's and VASP's mean charges of an element differed by 0.01 e in the median, and by about 0.3 e at most, in perchlorates, where our DFT code's match a calculation with all the electrons."}, "notes": ["Sites are numbered by element in the order of the structure's list, and are given only where an element's atoms differ by 0.05 e or more.", "A Bader charge is not an oxidation state: in a salt it's usually smaller, and in an alloy it also counts how the atoms share the space.", "Our own script averages the atoms' charges, and gives any maximum of the density on a bond between two like atoms of a non-metal or metalloid to those atoms.", "Electrons between the atoms, as in an electride, count as an atom's unless the density has a maximum there.", "The values leave out spin–orbit coupling.", "The remaining notes are on the crystal's structure and ground state.", "r²SCAN puts the magnetic metals Cr, Fe and Co too low in energy beside many of their compounds, so one that has been made can seem unstable, most of all where that element is among its competing phases.", "r²SCAN can give a metal moments that are too large, or that the real one lacks, and can choose the wrong order."], "values": {"mean_charges_e": {"Co": 0.62, "Ir": -0.01, "Pt": -0.41}, "charges_of_unlike_sites_e": {"Co1": 0.61, "Co2": 0.7, "Co3": 0.58}, "mean_basin_volumes_Å3": {"Co": 10.0, "Ir": 15.1, "Pt": 16.1}}, "structure": {"cell": {"a": 3.813, "b": 11.411, "c": 7.672}, "sites": [["Co", "2a", 0, 0, 0], ["Co", "2d", 0, 0, 0.5], ["Co", "4i", 0, 0.3333, 0], ["Ir", "4j", 0, 0.3329, 0.5], ["Pt", "4l", 0, 0.5, 0.2446], ["Pt", "8n", 0, 0.1654, 0.2409]], "relaxed_in": "r²SCAN", "starting_structure": "a calculated one from the Alexandria database"}, "ground_state": {"method": "r²SCAN", "program": "our DFT code", "energy_above_hull_meV_per_atom": 79, "magnetic_order": "ferromagnetic"}, "run_times": {"this_property": ["Our DFT code, r²SCAN single point with Bader charges (12 atoms, 600 k-points, spin-polarised): 81 s on 16 vCPUs (Intel Xeon)."]}}